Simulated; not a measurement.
{"formula": "Mg2Zr3TaN6", "space_group": "C2/m", "property": "plasma frequency and Fermi velocity", "method": {"name": "r²SCAN", "program": "The DFT code and BoltzTraP2 26.3.1", "known_error": "In our tests on 28 metals, its plasma frequencies missed the measured ones by 13% in the median and were mostly too high, most of all in the magnets Fe and FeSn, at 1.7 and 2.6 times the measured."}, "notes": ["BoltzTraP2 interpolated the bands from 476 irreducible k-points. The sums over the Fermi surface are at 300 K, without spin–orbit coupling. The plasma frequency is Drude's, unscreened. All electrons are taken to have one mean free path λ, which isn't calculated. Correlations that make electrons heavier are left out."], "structure": {"cell": {"a": 5.497, "b": 9.517, "c": 5.454, "beta": 109.68}, "sites": [["Mg", "4g", 0, 0.1663, 0], ["Zr", "2c", 0, 0, 0.5], ["Zr", "4h", 0, 0.3288, 0.5], ["Ta", "2b", 0, 0.5, 0], ["N", "4i", 0.2556, 0, 0.2461], ["N", "8j", 0.2434, 0.3363, 0.2392]], "relaxed_in": "r²SCAN", "starting_structure": "a calculated one from the Alexandria database"}, "values": {"plasma_frequency_eV": 4.93, "rms_fermi_velocity_1e5_m_per_s": 6.12, "resistivity_times_mean_free_path_1e-16_ohm_m2": 13.0, "lowest_plasma_frequency_eV": 4.53, "highest_plasma_frequency_eV": 5.49, "resistivity_times_mean_free_path_along_best_axis_1e-16_ohm_m2": 10.5, "resistivity_times_mean_free_path_along_worst_axis_1e-16_ohm_m2": 15.6}, "ground_state": {"method": "r²SCAN", "program": "dft", "energy_above_hull_meV_per_atom": 69, "magnetic_order": "none"}, "notes_on_the_results": {"notes": ["The plasma frequency is 5.49 eV at 15° from [101], 4.72 along b and 4.53 at 14° from [10−1], with a root mean square of 4.93. On their own k-mesh, these sums have 0.28 states per eV and atom at the Fermi level.", "The resistivity times λ is 10.5 × 10⁻¹⁶ Ω m² at 17° from the normal to the ab plane, 13.9 along b and 15.6 at 17° from a, with a harmonic mean of 13.0."]}, "run_times": {"this_property": ["r²SCAN single point with band energies, 3 runs (12 atoms, 7×7×7 k-mesh): from 6 s (bands at 165 k-points) to 13 s (bands at 476 k-points) on 16 vCPUs (AMD EPYC), summing to 31 s.", "BoltzTraP2, band interpolation and Boltzmann transport, 2 runs (12 atoms, 3 bands): 6 s (165 irreducible k-points) and 6 s (476 irreducible k-points) on 4 vCPUs (AMD EPYC).", "Together these used 9.1 vCPU-minutes."]}}